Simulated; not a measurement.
{"formula": "Mn2GeS4", "space_group": "Pnma", "property": "surface energy and band edges", "of": {"face": "(0 1 0)", "terminations": ["S, with Mn at 0.12 Å beneath it as cut", "MnGeS2, with S at 1.73 Å beneath it as cut"]}, "method": {"name": "r²SCAN on a slab, with HSE06 for the band edges that are marked so", "program": "dft", "known_error": "Magnets with a gap are untested, and on ten faces of other crystals ionisation energies were on average 0.8 eV too low in r²SCAN and 0.4 eV off in HSE06, and up to 1.7 and 1.1 too low."}, "notes": ["The slab was started in the crystal's magnetic order, and no other was tried at the face.", "The band edges are the crystal's own, and leave out the face's states in the gap, which either side may hold.", "The moments are sizes, for each element's outermost atoms, however deep those lie. Each is within a sphere whose radius is about 0.4 of its atom's shortest bond, so a change in that bond at the face changes the value by that alone.", "The cut breaks 10.4 Mn–S (2.57 to 2.67 Å) and 2.6 Ge–S (2.23 Å) bonds per nm², for the two new faces together.", "The slab's two sides differ, so its energy and stress are their means, and any pair of numbers is in the order of the terminations.", "The slab's atoms weren't shaken in DFT, so any distortion that orders the orbitals at the face may have been missed. In our tests with a U on six faces whose ions have a choice of orbitals, shaking lowered two surface energies, by 12 and 23%.", "The slab is bare and stoichiometric. A learned potential (PET-OMat) chose its cut and starting positions, from which r²SCAN relaxed it, with its middle held. A reconstruction may have been missed.", "The remaining notes are on the crystal's structure and ground state.", "r²SCAN can choose the wrong magnetic order, or give one to a crystal that really has none."], "caution": "The crystal's structure or ground state is in some doubt; see the notes after the results.", "values": {"mean_surface_energy_J_per_m2": 0.71, "ionisation_energy_eV": [5.67, 5.43], "electron_affinity_eV": [4.54, 4.31], "ionisation_energy_hse06_eV": [6.24, 5.86], "electron_affinity_hse06_eV": [4.08, 3.69], "empty_surface_states_below_conduction_bottom_eV": 0.7, "mean_tensile_surface_stress_averaged_over_directions_N_per_m": 0.5, "outer_atoms_move_out_from_slab_middle_A": [{"S": -0.12}, {"Mn": -0.62, "Ge": 0.17, "S": 0.07}], "moment_within_spheres_of_topmost_atoms_μB": [{"Mn": 3.4}, {"Mn": 4.18}], "their_moment_within_spheres_in_the_crystal_μB": [{"Mn": 4.34}, {"Mn": 4.31}]}, "structure": {"cell": {"a": 12.717, "b": 7.403, "c": 6.021}, "sites": [["Mn", "4a", 0, 0, 0], ["Mn", "4c", 0.2713, 0.25, -0.0067], ["Ge", "4c", 0.0895, 0.25, 0.4146], ["S", "4c", 0.0927, 0.25, 0.7789], ["S", "4c", 0.4298, 0.25, 0.2426], ["S", "8d", 0.1677, 0.0157, 0.2495]], "relaxed_in": "r²SCAN", "starting_structure": "a measured one from the Crystallography Open Database", "slab": {"atoms": 84, "thickness_A": 22.2, "surface_cell": {"a": 6.02, "b": 12.72, "gamma": 90.0}}}, "ground_state": {"method": "r²SCAN", "program": "dft", "energy_above_hull_meV_per_atom": 0, "magnetic_order": "antiferromagnetic"}, "notes_on_the_results": {"notes": ["Another cut of this face gives 0.65 J/m².", "The remaining notes are on the crystal's structure and ground state.", "The crystal's relaxation moved far from the starting structure.", "An atom of Mn has a shortest bond of 2.51 Å, against 2.28 in the starting structure. So it may have ended in a higher spin state than the real crystal's, and then the structure, moments and gap aren't the real one's.", "Without a U, the gap in r²SCAN of a compound with moments on an open d shell can be several times too narrow."]}, "run_times": {"this_property": ["The learned potential PET-OMat, first guess at the structure, which DFT may not use (28 atoms): 11 s on 4 vCPUs (AMD EPYC).", "The learned potential PET-OMat, screening and relaxations of candidate slabs, 4 runs: from 76 s (at most 96 atoms, 1 face) to 7.1 min (at most 96 atoms, 12 faces) on 16 vCPUs (AMD EPYC), summing to 12 min.", "r²SCAN relaxation in a fixed cell, 10 runs (spin-polarised, cell with vacuum): from 34 s (28 atoms, 9 k-points, 6 steps) to 4.5 min (84 atoms, 8 k-points, 8 steps) on 16 vCPUs (AMD EPYC), summing to 24 min.", "r²SCAN single point, 19 runs (spin-polarised): from 14 s (28 atoms, 24 k-points) to 3.7 min (84 atoms, 15 k-points, cell with vacuum) on 16 vCPUs (AMD EPYC), summing to 26 min.", "r²SCAN single point (28 atoms, 4 k-points, spin-polarised, cell with vacuum): 33 s on 4 vCPUs (AMD EPYC).", "r²SCAN single point with band energies, 6 runs (spin-polarised): from 12 s (28 atoms, 18 k-points, bands at 1 k-point) to 5.8 min (84 atoms, 15 k-points, bands at 17 k-points, cell with vacuum) on 16 vCPUs (AMD EPYC), summing to 24 min.", "HSE06 single point with band energies (28 atoms, 18 k-points, bands at 3 k-points, spin-polarised): 47 s on 32 vCPUs (AMD EPYC).", "HSE06 single point, 5 runs (spin-polarised, cell with vacuum): from 58 s (28 atoms, 4 k-points) to 12 min (56 atoms, 6 k-points) on 16 vCPUs (AMD EPYC), summing to 36 min.", "Together these used 33 vCPU-hours.", "These runs were for 5 cuts of its faces together."]}}